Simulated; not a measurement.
{"formula": "NaMnF3", "space_group": "Pnma", "property": "relaxed structure and ground state", "method": {"name": "OFR2", "program": "VASP 6.6.1", "in_general": "The crystal is relaxed with density functional theory in VASP, a plane-wave PAW code, using OFR2, a meta-GGA functional that takes the density's Laplacian in place of the orbitals' kinetic energy, with spin. DFT starts from a learned potential's guess (PET-MAD or PET-OMat) where that lies near the starting structure, and from the starting structure too where the guess goes far. A few collinear magnetic orders are tried wherever a moment survives, and the relaxation keeps the starting symmetry unless such an order lowers it. All this is at 0 K, for perfectly ordered crystals, without zero-point energy, spin–orbit coupling, a Hubbard U or long-range dispersion forces. VASP gives the energies, forces and stresses, and our own optimiser moves the atoms and the cell, with the stress corrected for the finite cutoff. In our tests 14 of 17 magnets with up to four atoms gave a result, for 4 to 38 core-hours each, and most larger ones hadn't after three hours on 16 CPUs. Its stress missed its energy's slope by enough to move the volumes of elemental H, Mn and Fe by 4 to 5%, and its forces on Zr were noisy by up to 0.08 eV/Å. Two elements that it doesn't take here converged in it to energies that seem too low by over 0.1 eV per atom, and a compound could do the same.", "caveats": ["In our tests this functional took one or more elements, which it isn't run on, to energies that seem too low by over 0.1 eV per atom. A compound could do the same."]}, "structure": {"cell": {"a": 5.723, "b": 7.904, "c": 5.458}, "sites": [["Na", "4c", 0.0627, 0.25, 0.5193], ["Mn", "4a", 0, 0, 0], ["F", "4c", 0.4465, 0.25, 0.3783], ["F", "8d", 0.1969, 0.564, 0.3083]], "relaxed_in": "OFR2", "starting_structure": "a measured one from the Crystallography Open Database", "before_relaxation": {"space_group": "Pnma", "cell": {"a": 5.747, "b": 8.004, "c": 5.548}, "sites": [["Na", "4c", 0.0532, 0.25, 0.4926], ["Mn", "4a", 0, 0, 0], ["F", "4c", 0.4466, 0.25, 0.3792], ["F", "8d", 0.1935, 0.5578, 0.3124]]}}, "values": {"volume_Å3_per_atom": 12.34, "density_g_per_cm3": 3.63, "formation_energy_eV_per_atom": -2.522, "band_gap_eV": 2.26, "least_direct_gap_eV": 2.4, "magnetic_order": "antiferromagnetic", "net_spin_moment_μB_per_formula_unit": 0.0, "largest_atomic_spin_moment_μB": 4.13}, "measured": ["Measured at an unlisted temperature: a = 5.747 Å, b = 8.004 Å and c = 5.548 Å (Ricerca Scientifica 39, 21, 1969; COD 1527946). The relaxed volume is 3.3% smaller. In the measured cell, the relaxed fractional coordinates put every atom within 0.16 Å of its measured place."], "notes_on_the_results": {"notes": ["Relaxed NaMnF₃: space group Pnma, 20 atoms in the primitive cell, 12.34 Å³ per atom, 3.63 g/cm³", "Neighbours: Na has 8 F at 2.27 to 2.84 Å [1 more F at 3.35 Å]. Mn has 6 F (4 at 2.09 and 2 at 2.11 Å) [MnF₆ octahedron]. F1 has 2 Mn at 2.11 Å and 2 Na at 2.27 and 2.33 Å. F2 has 2 Mn at 2.09 Å and 3 Na (1 at 2.29, 1 at 2.56 and 1 at 2.84 Å). The shortest Na–Mn distance is 3.19 Å, Na–Na 3.81 Å and Mn–Mn 3.95 Å.", "Formation energy: −2.522 eV per atom, from bcc Na (space group Im-3m), antiferromagnetic γ-Mn (space group I4/mmm, not its usual form) and F₂ molecules.", "Magnetism: antiferromagnetic, with no net moment. Spins are opposed in all of the Mn–Mn pairs at 3.95 Å and in none at 5.46 Å. The spins form alternating (110) layers, 2.3 Å apart. The pairs that F bridges at over 140° are Mn–F–Mn at 3.95 Å (143°), all opposed. The moments within atomic spheres, whose radii are about 0.4 of each atom's shortest bond and so grow with it, are Mn ±4.13 μB.", "This is the lowest state found from 17 collinear starts. On the structure relaxed from parallel spins, rougher runs with fewer k-points give the states these energies in meV per Mn, by the share of Mn–Mn pairs that are opposed: this order (all at 3.96 Å, none at 5.47 Å and none at 5.60 Å), −57; 5/6 at 3.96 Å, none at 5.47 Å and half at 5.60 Å, −49; 2/3 at 3.96 Å, none at 5.47 Å and all at 5.60 Å, −40; half at 3.96 Å, none at 5.47 Å and half at 5.60 Å, −38; parallel, 0. With each relaxed and with the full k-points, this state lies 58 meV per Mn below parallel spins. The list leaves out further states, from −38 up.", "Band gap (OFR2): 2.26 eV, indirect, from the zone-boundary point k = (0, 0.5, 0.5) to Γ. The least direct gap is 2.40 eV, at Γ. Here k is in the reciprocal axes of the conventional cell."]}, "run_times": {"this_calculation": ["VASP, OFR2 single point, 4 runs (20 atoms, spin-polarised, light settings): from 6.9 min to 9.7 min (both of those: 24 k-points) on 4 vCPUs (AMD EPYC), summing to 35 min.", "VASP, OFR2 single point, 18 runs (spin-polarised): from 3.0 min (20 atoms, 24 k-points, light settings) to 12 min (40 atoms, 16 k-points, light settings) on 16 vCPUs, summing to 2.2 h.", "The learned potential PET-OMat, finite-difference Hessian to precondition DFT's relaxation, 2 runs (20 atoms): 11 to 16 s each on 4 vCPUs (AMD EPYC).", "VASP, OFR2 relaxation, 2 runs (20 atoms, 24 k-points, spin-polarised): 11 min (3 steps) and 14 min (4 steps) on 16 vCPUs (AMD EPYC).", "VASP, OFR2 single point with band energies (20 atoms, 90 k-points, bands at 120 k-points, spin-polarised): 17 min on 32 vCPUs (AMD EPYC).", "Together these used 54 vCPU-hours."]}}